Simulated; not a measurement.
{"formula": "C8H8Cl2CoN4", "space_group": "I4_122", "property": "relaxed structure and formation energy", "method": {"name": "r²SCAN+rVV10", "program": "dft", "known_error": "On molecular and organic crystals with hydrogen in our tests, none with a Hubbard U, it put 14 formation energies 0.1 eV per atom below their measured enthalpies, and made volumes 5% too small, on average. Its competing phases and elements may have used one too. Put on one zero, their energies agreed within 0.13 meV per atom in nine of ten, but about one magnetic run in fifty ended in another state."}, "notes": ["The hull is built from a list of measured and predicted phases of these elements, in the same method. Most of those were relaxed by a learned potential and then loosely by DFT, which in a few left the potential's cell as it was.", "In our tests the cohesive energies of 22 transition metals missed by 0.4 eV per atom on average, and a compound carries its elements' errors in proportion.", "The formation energy leaves out zero-point energy, which matters with so much hydrogen.", "An organic compound can lie far above the hull and still keep, since its bonds change only over high barriers.", "The groups are judged by their atoms' distances, and leave out bonds to metals.", "A label such as C1 counts that element's sites, in the structure's order.", "The formation energy is relative to ferromagnetic fcc Co (lower in r²SCAN+rVV10 than its usual form), graphite, N₂ molecules, H₂ molecules and Cl₂ molecules.", "Our list of phases has no other structure of this formula, so none was compared.", "Without a U, the gap in r²SCAN+rVV10 of a compound with moments on an open d shell can be several times too narrow.", "r²SCAN+rVV10 can choose the wrong magnetic order, or give one to a crystal that really has none."], "structure": {"cell": {"a": 7.295, "c": 19.669}, "sites": [["Co", "4a", 0, 0, 0], ["C", "8f", 0.0616, 0.25, 0.125], ["C", "8f", 0.4284, 0.25, 0.125], ["C", "16g", 0.1646, 0.1704, 0.3242], ["N", "16g", 0.146, 0.1598, 0.075], ["H", "8f", 0.5764, 0.25, 0.125], ["H", "8f", 0.9134, 0.25, 0.125], ["H", "16g", 0.0971, 0.1044, 0.2818], ["Cl", "8e", 0.233, 0.767, 0]], "relaxed_in": "r²SCAN+rVV10", "before_relaxation": {"source": "a measured one from the Crystallography Open Database", "space_group": "I4_122", "cell": {"a": 7.419, "c": 19.935}, "sites": [["Co", "4a", 0, 0, 0], ["C", "8f", 0.0626, 0.25, 0.125], ["C", "8f", 0.4226, 0.25, 0.125], ["C", "16g", 0.1613, 0.1749, 0.326], ["N", "16g", 0.1448, 0.1585, 0.0762], ["H", "8f", 0.569, 0.25, 0.125], ["H", "8f", 0.93, 0.25, 0.125], ["H", "16g", 0.104, 0.118, 0.288], ["Cl", "8e", 0.2296, 0.7704, 0]]}}, "values": {"formation_energy_eV_per_atom": -0.149, "energy_above_hull_meV_per_atom": 223, "cohesive_energy_eV_per_atom": 4.81, "band_gap_eV": 1.58, "gap_is_direct": true, "least_direct_gap_eV": 1.58, "density_g_per_cm3": 1.84, "volume_Å3_per_atom": 11.38, "magnetic_order": "antiferromagnetic", "kind_of_order_is_decided_in_this_method": true, "net_moment_μB_per_formula_unit": 0.0, "covalent_groups_of_non_metals_per_formula_unit": {"C4H4N2": 2}, "dimensions_of_bonding": 3, "is_polar": false, "nearest_neighbours_Å": {"C–H": 1.08, "C–N": 1.33, "Co–N": 2.16, "Co–Cl": 2.4}, "neighbours": {"Co": "4 N at 2.16 Å and 2 Cl at 2.40 Å [CoN₄Cl₂ octahedron, angles 86 to 94°]", "C1": "1 H at 1.08 Å and 2 N at 1.33 Å (N–C–N 125°)", "C2": "1 H at 1.08 Å and 2 C at 1.38 Å (C–C–C 117°)", "C3": "1 H at 1.08 Å, 1 N at 1.34 Å and 1 C at 1.38 Å (N–C–C 122°)", "N": "2 C at 1.33 and 1.34 Å (117° apart) and 1 Co at 2.16 Å", "H1, H2 and H3": "1 C at 1.08 Å", "Cl": "1 Co at 2.40 Å"}, "lowest_mixture_of_other_formulas": [{"formula": "NH4Cl", "space_group": "P-43m", "share_of_atoms": 0.522, "formation_energy_eV_per_atom": -0.706, "structure_is_from": "the Materials Project"}, {"formula": "C", "share_of_atoms": 0.348}, {"formula": "N2", "space_group": "P4_2/mnm", "share_of_atoms": 0.087, "formation_energy_eV_per_atom": -0.047, "structure_is_from": "the Materials Project"}, {"formula": "Co", "share_of_atoms": 0.043}], "energy_above_that_mixture_meV_per_atom": 223}, "measured": ["Measured at 293 K: a = 7.419 Å and c = 19.935 Å (Hashizume et al., Acta Crystallographica C, 1999; COD 2009153). The relaxed volume is 4.6% smaller. In the measured cell, the relaxed fractional coordinates put every atom but H within 0.06 Å of its measured place, and every H within 0.17 Å. A measured place of H is often rough, above all where it was found with X-rays, which hardly see H and put it too near the atom that it is bonded to.", "Measured: volume 11.93 Å³/atom (293 K, diffraction)."], "notes_on_the_results": {"notes": ["DFT reaches this structure both by itself and after a learned potential has taken the relaxation's first steps. No distortion of lower symmetry was looked for, except any that an order of spins or orbitals brings, so the crystal may be unstable against one.", "The band gap is direct, at a point near k = (0.33, 0.33, 0). The valence bands are as high at the zone-boundary point k = (0.5, 0.5, 0), to within 0.01 eV. Here k is in the reciprocal axes of the conventional cell."]}, "run_times": {"relaxation_and_ground_state": ["The learned potential PET-OMat, first guess at the structure, which DFT may not use (46 atoms): 9 s on 4 vCPUs (Intel Xeon).", "r²SCAN+rVV10 single point, 11 runs (spin-polarised): from 10 s (46 atoms, 16 k-points, light settings) to 54 s (46 atoms, 75 k-points) on 16 vCPUs (AMD EPYC), summing to 3.8 min.", "r²SCAN+rVV10 single point (46 atoms, 16 k-points, light settings): 16 s on 4 vCPUs (AMD EPYC).", "r²SCAN+rVV10 relaxation, 3 runs (46 atoms, spin-polarised): from 16 s (32 k-points, 2 steps) to 37 s (36 k-points, 9 steps) on 16 vCPUs (AMD EPYC), summing to 71 s.", "r²SCAN+rVV10 single point with band energies, 2 runs (46 atoms, 75 k-points, spin-polarised): 53 s (bands at 38 k-points) and 73 s (bands at 57 k-points) on 16 vCPUs (AMD EPYC).", "Together these used 1.9 vCPU-hours."]}}